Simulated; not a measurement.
{"material": "amorphous SiO₂/largely crystalline HfO₂ with an oxide layer of 75% Y and 25% Ta", "family": "dipole layers between amorphous silica and largely crystalline hafnia", "design": {"dopant": "Y", "codopant": "Ta", "share": 25}, "added_cations_1e14_per_cm2": {"Ta": 1.81, "Y": 5.44}, "method": "Learned potentials made this structure. NEP89 quenched the two films, and PET-MAD relaxed them, and then, with every mass set to 25 u, melted the middle of the stack at 5000 K, held it at 3200 K for 4.5 ps, cooled it to 1400 K in 9 ps and then to 100 K, and relaxed it. r²SCAN at 500 eV (PAW, Γ point, dipole correction) then relaxed it for up to 12 steps, towards 0.12 eV/Å. Atoms tagged 0 stayed where the potentials put them, and those tagged 2 moved as one body. The undoped stacks' and crystalline oxides' values were calculated beforehand in the DFT code, with the same PAW files. A threshold shift is the vacuum step of a blank, which is the same stack with a layer of HfO₂, less this stack's.", "check_against_measurements": "This method missed its check: for six elements, differences between mean shifts were 0.32 V off, where 0.25 was allowed and predicting no change gives 0.44. That supports a large change's direction, and not its size. The other quantities are unchecked. Measured with Y alone, in other stacks: −0.14 V for 0.1 nm of its oxide, and −0.22 V for 0.7 nm (Zheng et al., IEEE Transactions on Electron Devices, 2022).", "limits": "There is no silicon channel, gate metal or fixed charge, and the layer was put at the interface by hand. The potentials have no explicit long-range electrostatics. PET-MAD's energies favour large dipoles more than r²SCAN's do, so it probably exaggerates differences between layers. The slab's free faces can set its gap. The melt's height is fixed by an assumed volume for each oxide, which the added thickness mostly repeats.", "note": "This is one small glass. Its step scatters from glass to glass by 0.6 to 1.2 V, depending on the layer, so only the mean of many is a prediction. A state's shares are as the DFT code divides it among the atoms, and another division would give other shares.", "zero_of_the_shifts": "The blank only adds HfO₂ to HfO₂, which should shift nothing, yet its vacuum step lies 0.26 ± 0.05 V from that of the stack with no layer, for an unknown cause. So the zero of these shifts is unsure by about that much, and those from the blank were mostly more negative than the measured ones. This layer's mean shift is negative from the blank and positive from the stack with no layer, so the calculation doesn't show which way it moves a threshold.", "threshold_shift_of_all_cells_V": {"mean": -0.205, "standard_error": 0.072, "cells": 128, "mean_from_the_stack_with_no_layer": 0.06}, "r2SCAN": {"vacuum_step_hafnia_less_silica_eV": -1.014, "slab_gap_eV": 4.075, "highest_filled_state_shares": {"O": 0.94, "Si": 0.0, "Hf": 0.05, "Y": 0.0, "Ta": 0.0}, "lowest_empty_state_shares": {"O": 0.39, "Si": 0.0, "Hf": 0.08, "Y": 0.04, "Ta": 0.49}, "threshold_shift_V": -0.663, "largest_force_left_eV_per_angstrom": 0.218, "dopants": {"Ta": {"effective_coordination_number": 5.33, "oxygen_bond_angstrom": 1.97, "share_of_its_oxygens_on_Si": 0.09, "share_of_its_oxygens_on_Hf": 0.73}, "Y": {"effective_coordination_number": 5.33, "oxygen_bond_angstrom": 2.265, "share_of_its_oxygens_on_Si": 0.37, "share_of_its_oxygens_on_Hf": 0.56}}, "Si_O_Si_bridges": 44, "oxygens_on_one_Si": 8, "O_O_bonds": 0}, "structure_from_the_learned_potentials": {"cell_angstrom": [10.5, 10.5, 29.0], "elements": "O O O O Si O O Si Si Si O O Si O O O O Si Si O O O O O Si Si O Si O O O O O Si Si Si O Si Si Si Si O O O O O O Si O O O O O O O O O O Si Si Si O O Si O O Si O O O Si O O O Hf O O Hf O O O Hf O O Hf O Hf Hf O O O O Hf Hf Hf O O O Hf Hf O O O O O O O Hf Hf Hf Hf O O Hf Hf O O O O Hf O O Hf Hf O Hf O Hf O O O Hf O O O O O O Hf O O O O O Y O O O Y O O O Ta O Y O Y O O O O Ta O Y O Y", "tags": "0100101111100111011011101001101010000000011100100110101000010000011011102121121212222122211211122112222222111111122211111211211212121212222212111111111111111111111111", "positions_angstrom": [[6.782, 2.084, 7.358], [8.79, 8.692, 10.583], [2.41, 1.189, 8.156], [6.141, 0.869, 5.119], [9.299, 8.823, 12.16], [6.708, 7.78, 6.387], [6.043, 4.4, 11.332], [0.012, 2.076, 10.805], [0.15, 5.084, 9.649], [6.753, 5.746, 11.93], [4.102, 3.548, 9.76], [4.824, 8.987, 5.24], [7.979, 6.825, 6.805], [5.783, 10.182, 12.034], [4.16, 6.103, 10.026], [1.528, 5.542, 10.425], [10.348, 5.186, 8.04], [2.418, 0.45, 9.611], [8.495, 7.273, 9.805], [9.706, 1.882, 7.761], [1.45, 1.35, 10.558], [5.679, 6.644, 12.762], [9.608, 6.168, 10.219], [5.014, 4.557, 7.556], [5.182, 0.758, 11.042], [10.426, 5.354, 6.425], [1.465, 5.712, 5.973], [9.487, 1.293, 13.547], [2.03, 9.403, 9.247], [2.702, 5.34, 8.251], [10.433, 3.554, 10.128], [10.083, 3.88, 5.868], [8.295, 7.97, 13.109], [9.359, 0.531, 8.595], [7.016, 2.098, 5.746], [4.957, 0.007, 5.847], [5.346, 5.989, 5.297], [6.513, 0.741, 8.215], [1.21, 9.049, 7.879], [5.143, 7.518, 5.907], [9.977, 2.309, 6.214], [7.199, 6.607, 10.571], [7.797, 5.118, 13.028], [10.432, 1.462, 14.902], [9.336, 6.486, 5.93], [7.905, 10.429, 8.234], [3.792, 0.28, 10.384], [2.366, 6.455, 7.124], [0.948, 1.643, 5.88], [2.762, 7.154, 12.167], [6.114, 1.106, 9.738], [7.331, 5.355, 6.994], [9.016, 7.325, 15.735], [8.602, 1.874, 5.406], [4.824, 2.153, 11.868], [1.222, 7.476, 7.669], [6.362, 3.542, 5.345], [3.753, 7.246, 6.77], [2.174, 0.802, 6.56], [2.925, 5.916, 11.106], [5.979, 4.816, 6.275], [10.334, 9.829, 8.154], [5.356, 10.391, 7.444], [4.13, 4.898, 8.872], [1.809, 9.721, 6.531], [0.235, 8.058, 12.071], [4.643, 3.637, 11.304], [3.577, 0.885, 5.739], [9.443, 1.05, 10.121], [9.45, 10.292, 12.843], [1.378, 7.533, 13.083], [8.545, 7.534, 8.125], [7.721, 5.54, 22.055], [1.076, 4.506, 17.129], [2.469, 6.66, 22.352], [2.433, 6.837, 20.167], [9.644, 1.532, 20.204], [9.471, 1.408, 22.353], [7.829, 6.868, 18.217], [7.719, 8.067, 21.863], [7.891, 1.655, 18.142], [4.219, 4.076, 23.452], [4.211, 2.819, 21.868], [5.969, 8.032, 23.814], [2.469, 1.411, 22.353], [1.005, 7.295, 18.001], [5.971, 6.658, 22.346], [4.218, 9.325, 23.449], [2.472, 5.226, 23.881], [9.342, 4.074, 19.638], [2.279, 2.807, 15.512], [0.716, 8.066, 21.865], [7.973, 8.012, 19.858], [2.719, 0.155, 18.554], [4.124, 3.063, 19.672], [5.972, 5.224, 23.875], [0.717, 2.817, 21.87], [6.006, 7.147, 20.148], [4.128, 3.094, 16.227], [5.97, 1.409, 22.351], [9.47, 2.781, 23.823], [2.467, 8.033, 23.821], [5.969, 10.473, 23.878], [2.47, 10.475, 23.879], [4.219, 0.294, 22.059], [7.719, 2.816, 21.867], [7.079, 4.133, 17.62], [6.027, 5.693, 18.241], [7.543, 3.163, 19.484], [0.491, 3.072, 19.716], [4.108, 8.09, 19.854], [9.502, 4.011, 15.356], [2.818, 9.561, 16.748], [0.719, 9.322, 23.45], [7.72, 9.321, 23.448], [9.47, 10.471, 23.88], [5.84, 4.362, 19.87], [2.505, 9.362, 20.078], [4.384, 8.081, 14.501], [9.371, 0.306, 18.5], [9.607, 6.923, 20.279], [7.72, 0.292, 22.061], [2.354, 5.738, 18.07], [4.272, 8.141, 16.436], [9.469, 8.03, 23.818], [0.728, 8.266, 19.767], [2.277, 4.17, 19.54], [7.721, 4.075, 23.448], [5.854, 1.77, 19.99], [9.468, 5.224, 23.877], [3.938, 1.775, 17.98], [0.72, 4.073, 23.454], [2.485, 1.63, 20.124], [5.968, 2.784, 23.819], [5.729, 1.948, 15.997], [0.72, 0.29, 22.06], [0.722, 5.539, 22.061], [2.468, 2.783, 23.825], [9.472, 6.658, 22.348], [4.211, 8.069, 21.865], [7.423, 9.435, 18.465], [4.219, 5.542, 22.06], [9.484, 9.39, 19.948], [6.086, 6.944, 16.513], [6.018, 0.613, 17.73], [1.496, 8.564, 14.281], [4.185, 6.895, 18.272], [4.581, 9.585, 18.568], [7.215, 3.358, 15.112], [3.037, 6.509, 16.147], [9.208, 9.624, 16.764], [8.02, 1.792, 13.952], [0.465, 2.984, 16.102], [10.184, 2.227, 12.376], [0.735, 8.743, 16.273], [3.512, 4.643, 12.059], [9.431, 5.944, 14.124], [0.8, 9.993, 18.33], [5.046, 4.303, 14.93], [1.049, 6.054, 13.676], [0.23, 2.047, 17.799], [7.719, 8.226, 16.754], [6.363, 9.371, 15.937], [6.186, 8.736, 13.493], [4.205, 4.379, 17.807], [3.885, 5.987, 14.086]]}, "structure_after_r2SCAN": {"cell_angstrom": [10.5, 10.5, 29.0], "elements": "O O O O Si O O Si Si Si O O Si O O O O Si Si O O O O O Si Si O Si O O O O O Si Si Si O Si Si Si Si O O O O O O Si O O O O O O O O O O Si Si Si O O Si O O Si O O O Si O O O Hf O O Hf O O O Hf O O Hf O Hf Hf O O O O Hf Hf Hf O O O Hf Hf O O O O O O O Hf Hf Hf Hf O O Hf Hf O O O O Hf O O Hf Hf O Hf O Hf O O O Hf O O O O O O Hf O O O O O Y O O O Y O O O Ta O Y O Y O O O O Ta O Y O Y", "tags": "0100101111100111011011101001101010000000011100100110101000010000011011102121121212222122211211122112222222111111122211111211211212121212222212111111111111111111111111", "positions_angstrom": [[6.782, 2.084, 7.358], [8.927, 8.672, 10.534], [2.41, 1.189, 8.156], [6.141, 0.869, 5.119], [9.392, 8.815, 12.115], [6.708, 7.78, 6.387], [6.097, 4.363, 11.269], [0.085, 2.068, 10.756], [0.207, 5.08, 9.629], [6.833, 5.705, 11.857], [4.082, 3.55, 9.75], [4.824, 8.987, 5.24], [7.979, 6.825, 6.805], [5.888, 10.256, 11.957], [4.231, 6.129, 9.955], [1.565, 5.58, 10.422], [10.348, 5.186, 8.04], [2.461, 0.426, 9.595], [8.555, 7.258, 9.78], [9.706, 1.882, 7.761], [1.497, 1.304, 10.546], [5.762, 6.603, 12.657], [9.648, 6.134, 10.224], [5.014, 4.557, 7.556], [5.203, 0.806, 11.006], [10.426, 5.354, 6.425], [1.465, 5.712, 5.973], [9.722, 1.261, 13.483], [2.05, 9.385, 9.236], [2.702, 5.34, 8.251], [10.545, 3.542, 10.076], [10.083, 3.88, 5.868], [8.322, 8.021, 13.023], [9.359, 0.531, 8.595], [7.016, 2.098, 5.746], [4.957, 0.007, 5.847], [5.346, 5.989, 5.297], [6.513, 0.741, 8.215], [1.21, 9.049, 7.879], [5.143, 7.518, 5.907], [9.977, 2.309, 6.214], [7.251, 6.597, 10.511], [7.952, 5.114, 12.9], [10.749, 1.429, 14.769], [9.336, 6.486, 5.93], [7.905, 10.429, 8.234], [3.842, 0.252, 10.348], [2.366, 6.455, 7.124], [0.948, 1.643, 5.88], [2.888, 7.311, 11.944], [6.119, 1.188, 9.71], [7.331, 5.355, 6.994], [9.408, 7.288, 15.422], [8.602, 1.874, 5.406], [4.789, 2.171, 11.852], [1.222, 7.476, 7.669], [6.362, 3.542, 5.345], [3.753, 7.246, 6.77], [2.174, 0.802, 6.56], [2.993, 5.981, 11.025], [5.979, 4.816, 6.275], [10.334, 9.829, 8.154], [5.356, 10.391, 7.444], [4.13, 4.898, 8.872], [1.809, 9.721, 6.531], [0.211, 7.823, 12.158], [4.665, 3.654, 11.276], [3.577, 0.885, 5.739], [9.471, 1.066, 10.112], [9.706, 10.27, 12.745], [1.627, 7.689, 12.973], [8.545, 7.534, 8.125], [8.108, 5.518, 21.68], [1.323, 4.282, 17.295], [2.856, 6.637, 21.976], [2.816, 6.823, 19.81], [9.962, 1.565, 19.816], [9.858, 1.386, 21.977], [8.191, 6.843, 17.828], [8.105, 8.044, 21.487], [8.249, 1.633, 17.738], [4.606, 4.054, 23.076], [4.598, 2.797, 21.493], [6.356, 8.01, 23.439], [2.855, 1.389, 21.978], [1.321, 7.226, 17.718], [6.358, 6.636, 21.971], [4.605, 9.303, 23.074], [2.858, 5.203, 23.506], [9.706, 4.064, 19.274], [2.532, 3.095, 15.152], [1.103, 8.044, 21.49], [8.34, 7.983, 19.486], [3.052, 0.121, 18.215], [4.512, 3.027, 19.334], [6.359, 5.202, 23.5], [1.104, 2.795, 21.495], [6.396, 7.12, 19.793], [4.419, 3.081, 15.924], [6.357, 1.386, 21.976], [9.857, 2.759, 23.448], [2.854, 8.011, 23.446], [6.356, 10.45, 23.503], [2.857, 10.452, 23.504], [4.606, 0.272, 21.684], [8.105, 2.794, 21.492], [7.451, 4.118, 17.178], [6.416, 5.64, 17.883], [7.974, 3.08, 19.168], [0.898, 3.112, 19.249], [4.5, 8.077, 19.506], [9.937, 4.09, 15.046], [3.124, 9.525, 16.435], [1.106, 9.299, 23.075], [8.107, 9.299, 23.073], [9.857, 10.449, 23.504], [6.285, 4.304, 19.494], [2.884, 9.33, 19.72], [4.457, 8.076, 14.313], [9.744, 0.306, 18.135], [9.973, 6.912, 19.902], [8.107, 0.269, 21.686], [2.696, 5.71, 17.9], [4.584, 8.129, 16.234], [9.855, 8.008, 23.442], [1.068, 8.27, 19.421], [2.761, 4.167, 19.402], [8.108, 4.052, 23.072], [6.246, 1.7, 19.64], [9.855, 5.202, 23.502], [4.269, 1.733, 17.623], [1.107, 4.051, 23.079], [2.852, 1.593, 19.756], [6.355, 2.762, 23.444], [6.011, 1.966, 15.66], [1.107, 0.268, 21.685], [1.108, 5.516, 21.686], [2.855, 2.761, 23.449], [9.858, 6.635, 21.973], [4.598, 8.046, 21.49], [7.742, 9.377, 18.08], [4.605, 5.52, 21.685], [9.816, 9.39, 19.589], [6.417, 6.911, 16.146], [6.37, 0.594, 17.338], [1.733, 8.902, 13.954], [4.582, 6.823, 17.985], [4.94, 9.537, 18.174], [7.485, 3.46, 14.891], [3.276, 6.481, 16.0], [9.535, 9.593, 16.409], [8.277, 1.732, 13.944], [0.777, 3.013, 15.828], [10.311, 2.267, 12.321], [1.052, 8.667, 15.976], [3.554, 4.705, 11.993], [9.739, 6.02, 13.743], [1.143, 9.92, 17.992], [5.3, 4.335, 14.684], [1.479, 6.251, 13.743], [0.604, 1.906, 17.467], [8.049, 8.201, 16.392], [6.612, 9.336, 15.625], [6.233, 8.722, 13.317], [4.551, 4.329, 17.507], [3.982, 5.955, 13.977]]}, "run_times": ["melt and quench of 2 cells with the learned potential PET-MAD, 64 runs (166 atoms): 3,038 to 5,411 s each on 4 vCPUs (AMD EPYC).", "r²SCAN relaxation, 128 runs (166 atoms): 117 to 782 s each on 16 vCPUs (AMD EPYC, Intel Xeon).", "HSE06 single point, 4 runs (166 atoms): 373 to 841 s each on 16 vCPUs (AMD EPYC, Intel Xeon)."]}